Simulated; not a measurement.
{"title": "Si₃H₈(g) → Si₂H₅* + SiH₃*, at two bonded surface atoms (bare Ge and bare Ge) on otherwise H-covered Ge(110)", "sort": "dissociative adsorption", "process": "epitaxy on Ge from the vapour, or its doping, pretreatment or contamination", "equation": "Si₃H₈(g) → Si₂H₅* + SiH₃*", "surface": "H-covered Ge(110): unreconstructed. Each dangling bond bears H, except at the reacting site. The site is two bonded surface atoms (Ge and Ge), which are bare. What it costs to uncover a site isn't counted. In the equation, * marks a group on the surface.", "molecules": ["trisilane"], "series": [{"series": "dissociative adsorption, as the reaction changes (crystal: Ge; face: (110); cover of the other sites: H; at two bonded surface atoms (bare Ge and bare Ge))", "what_changes": "the reaction", "here": "Si₃H₈(g) → Si₂H₅* + SiH₃*"}, {"series": "dissociative adsorption, as the crystal changes (reaction: Si₃H₈(g) → Si₂H₅* + SiH₃*; face: (110); cover of the other sites: H; site: two bonded surface atoms)", "what_changes": "the crystal", "here": "Ge, at two bonded surface atoms (bare Ge and bare Ge)"}, {"series": "dissociative adsorption, as the face changes (reaction: Si₃H₈(g) → Si₂H₅* + SiH₃*; crystal: Ge; cover of the other sites: H)", "what_changes": "the face", "here": "(110), at two bonded surface atoms (bare Ge and bare Ge)"}], "method": {"slab": "The slab has 5 atomic layers, and was built at the bulk's r²SCAN+rVV10 lattice constants. Its lowest layer is held, as is the underside's ending of H. The top's reconstruction and cover were chosen, and weren't tested against others. For this record DFT relaxed all but the 24 held atoms of the slab's 82 (Ge₆₀H₂₂), in a periodic cell of 12.00 by 11.31 Å at 90° (1.36 nm²) that is 30 Å high.", "dft": "Plane-wave PAW DFT in our DFT code, with a cutoff of 510 eV (around which the plane waves fade out), a 2×2 mesh of k-points shifted from Γ by 0.5 and 0.5 of a step, Gaussian smearing of 0.02 eV and a dipole correction. Each gas is one molecule in a box, at the same cutoff. Structures were converged on r²SCAN+rVV10's own forces, to 0.03 eV/Å unless a doubt says otherwise, by our optimiser, in which a learned potential only chooses the next point. Each energy is then a single point with a search for lower electronic states, magnetic ones included. The values in HSE06-D3(BJ), rev-vdW-DF2 and RPBE are such single points on r²SCAN+rVV10's structures, and not those methods' own minima or saddles. RPBE has no dispersion term, so can put a state that dispersion binds, as it does a large adsorbed molecule, far too high.", "search": "Paths were searched with the potential PET-MAD (PET-MAD-S 1.6, learned from r²SCAN without spin), with D3(BJ) added. From 2 choices of reacting atoms it relaxed 112 poses with the bonds half made, tried to climb from 17 of them to saddles, and drove the bonds from 10 other starts, and found 11 paths, repeats included. 5 of the lowest paths were then tried in DFT. The record gives one that runs downhill from the gas if there is one, and otherwise the lowest, preferring those without side reactions. Each saddle has a negative curvature in DFT, and was followed down on both sides. A lower path, or another reaction altogether, may exist. Any barrier between the gas and the path's start wasn't searched for in DFT.", "clusters": "A value “on a cluster” is the slab's in HSE06-D3(BJ), plus the named method's less HSE06-D3(BJ)'s on H20Ge6Si3, which is cut from each structure around the reacting atoms, with H on its 10 cut bonds. A gas is its own cluster. Those runs are our DFT code's, all-electron and scalar-relativistic, with the functionals in x2c-TZVPPall with added diffuse functions, and with no counterpoise correction. Whatever the cluster leaves out, such as most of a molecule's binding by dispersion, stays the hybrid's. As a test of the cut, the change from r²SCAN+rVV10 to HSE06-D3(BJ) in the barrier differs by 0.01 eV between cluster and slab, or 1% of that value.", "zero_point_terms": "They are harmonic, from the vibrations of 19 atoms at and around the reacting bonds, with all the others held. Each is for r²SCAN+rVV10's own states, and needn't suit a method whose value is between others.", "warnings": "The optimiser's points go through the program's interface for dynamics, which can warn of a trajectory's energy whenever the search jumps to an unrelated structure. A real change of electronic state at a given structure shows against its single point, and is then listed as a doubt."}, "known_errors": ["This sort of step missed our check against measurements. Against 3 measured activation energies of hydrides' and HCl's sticking on Si(001) and Ge(001), with zero-point terms added and the lowest of our mechanisms for each, r²SCAN+rVV10 was off by 0.33 eV on average (98% of their mean size), and too low in each. On the same structures the error was 0.26 eV (77%) in HSE06-D3(BJ), 0.21 eV (62%) in rev-vdW-DF2, 0.19 eV (57%) in RPBE. An apparent activation energy of sticking is only a rough measure of the saddle's energy from the gas.", "In 94 random steps of this kind, a second search with two to four times the tries found a path more than 0.1 eV lower, or one with no barrier, in 6, where barriers averaged 1.0 eV. Six slower ones hadn't ended, and neither search can find a mechanism that wasn't among its routes.", "On our structures, mostly of non-metals, VASP's single points repeated 133 of r²SCAN+rVV10's barriers to 0.008 eV on average (1% of their mean size), and 159 reaction energies to 0.012 eV (1%). A finer k-mesh moved such values by under 0.01 eV on average (under 1%), and by 0.17 eV at most.", "Energies are electronic ones, extrapolated to no smearing, with no zero-point, thermal or entropy terms and no spin–orbit coupling. They hold for this slab and coverage, and the slab's size wasn't varied for this case."], "reacting_bonds": {"site_and_mechanism": "Si₂H₅ goes to a surface Ge atom and SiH₃ to the other", "bonds_to_form": ["Si83–Ge4", "Si84–Ge8"], "bonds_to_break": ["Si83–Si84"]}, "outcome": "One saddle was found on the path.", "values": [{"quantity": "barrier", "definition": "The energy of the saddle less that of the path's start.", "eV": {"r²SCAN+rVV10": 0.81, "HSE06-D3(BJ)": 0.81, "rev-vdW-DF2": 0.93, "RPBE": 0.96, "ωB97M-V on a cluster": 0.98}, "agreement": "The slab's 3 methods with dispersion span 0.12 eV, or 15% of r²SCAN+rVV10's value.", "zero_point_term_to_add_eV": {"r²SCAN+rVV10": -0.04}}, {"quantity": "saddle's energy from the gas", "definition": "The energy of the saddle less that of the reactants apart. It's negative where the saddle lies below the gas's level.", "eV": {"r²SCAN+rVV10": 0.27, "HSE06-D3(BJ)": 0.04, "rev-vdW-DF2": 0.45, "RPBE": 1.28, "ωB97M-V on a cluster": 0.3}, "agreement": "The slab's 3 methods with dispersion agree on the sign, and span 0.41 eV, or 152% of r²SCAN+rVV10's value. RPBE, without dispersion, has the same sign as r²SCAN+rVV10.", "zero_point_term_to_add_eV": {"r²SCAN+rVV10": -0.02}}, {"quantity": "reverse barrier", "definition": "The energy of the saddle less that of the path's end.", "eV": {"r²SCAN+rVV10": 2.26, "HSE06-D3(BJ)": 2.32, "rev-vdW-DF2": 2.02, "RPBE": 1.87, "ωB97M-V on a cluster": 2.52}, "agreement": "The slab's 3 methods with dispersion span 0.30 eV, or 13% of r²SCAN+rVV10's value.", "zero_point_term_to_add_eV": {"r²SCAN+rVV10": -0.08}}, {"quantity": "largest rise", "definition": "Each method's own largest rise from one state to a later one, between the reactants and the products, among the states that it calculated. In r²SCAN+rVV10 it's from the path's start to the saddle.", "eV": {"r²SCAN+rVV10": 0.81, "HSE06-D3(BJ)": 0.81, "rev-vdW-DF2": 0.93, "RPBE": 1.28, "ωB97M-V on a cluster": 0.98}, "agreement": "The slab's 3 methods with dispersion span 0.12 eV, or 15% of r²SCAN+rVV10's value.", "zero_point_term_to_add_eV": {"r²SCAN+rVV10": -0.04}}, {"quantity": "adsorption energy", "definition": "The energy of the path's start less that of the reactants apart. It's negative where the gas binds, before it reacts. Only places near the reacting sites were searched.", "eV": {"r²SCAN+rVV10": -0.54, "HSE06-D3(BJ)": -0.77, "rev-vdW-DF2": -0.48, "RPBE": 0.32, "ωB97M-V on a cluster": -0.68}, "agreement": "The slab's 3 methods with dispersion agree on the sign, and span 0.29 eV, or 54% of r²SCAN+rVV10's value. RPBE, without dispersion, has the opposite sign to r²SCAN+rVV10.", "zero_point_term_to_add_eV": {"r²SCAN+rVV10": 0.02}}, {"quantity": "reaction energy", "definition": "The energy of the path's end less that of the reactants apart. It's negative where the step releases energy. The product is the minimum in which this path ends, and may not be the lowest.", "eV": {"r²SCAN+rVV10": -1.99, "HSE06-D3(BJ)": -2.28, "rev-vdW-DF2": -1.57, "RPBE": -0.59, "ωB97M-V on a cluster": -2.22}, "agreement": "The slab's 3 methods with dispersion agree on the sign, and span 0.71 eV, or 36% of r²SCAN+rVV10's value. RPBE, without dispersion, has the same sign as r²SCAN+rVV10.", "zero_point_term_to_add_eV": {"r²SCAN+rVV10": 0.06}}, {"quantity": "reaction energy to the lowest product found", "definition": "The same equation's energy, to the lowest product of a separate search over sites and conformers, which a learned potential proposed and DFT relaxed. No path to that product was calculated. This case's series take this value. Its route or site, before it relaxed: Si₂H₅ goes to a surface Ge atom and SiH₃ to the other. In it Ge4 is bonded to Si84, Ge7, Ge16 and Ge8; Ge8 is bonded to Si83, Ge5, Ge20 and Ge4; Si83 is bonded to H92, H93, Si88 and Ge8; Si84 is bonded to H86, H85, H87 and Ge4.", "eV": {"r²SCAN+rVV10": -2.06, "HSE06-D3(BJ)": -2.34, "rev-vdW-DF2": -1.65, "RPBE": -0.7}, "agreement": "The slab's 3 methods with dispersion agree on the sign, and span 0.69 eV, or 33% of r²SCAN+rVV10's value. RPBE, without dispersion, has the same sign as r²SCAN+rVV10."}], "rate_constants": {"about": "log₁₀ of rates in s⁻¹ over one saddle at one site, by harmonic transition-state theory. Each takes its method's energies, and r²SCAN+rVV10's quantum vibrations of the atoms that the zero-point terms cover, with those under 50 cm⁻¹ raised to that. The spread is that of the methods with dispersion. It isn't the whole error, since tunnelling, other paths, anharmonic motion and the other atoms' entropy are left out. None is given where a barrier is too low for the theory, or from a molecule that the method binds by under 3kT. They haven't been checked against measurements, and aren't rates of growth or etching.", "tables": [{"of": "From the gas over the saddle. It's for a free site and an ideal gas at 1 Torr, and holds while adsorbed molecules mostly desorb again. None is given where they would mostly fill the site.", "rates": [{"celsius": 300, "log10_per_second": {"r²SCAN+rVV10": -2.6, "HSE06-D3(BJ)": -0.5, "rev-vdW-DF2": -4.1, "RPBE": -11.4, "ωB97M-V on a cluster": -2.8}, "spread_in_decades": 3.6}, {"celsius": 400, "log10_per_second": {"r²SCAN+rVV10": -2.2, "HSE06-D3(BJ)": -0.4, "rev-vdW-DF2": -3.5, "RPBE": -9.7, "ωB97M-V on a cluster": -2.4}, "spread_in_decades": 3.1}, {"celsius": 500, "log10_per_second": {"r²SCAN+rVV10": -1.8, "HSE06-D3(BJ)": -0.3, "rev-vdW-DF2": -3.0, "RPBE": -8.4, "ωB97M-V on a cluster": -2.0}, "spread_in_decades": 2.7}]}, {"of": "From the path's start over the saddle. The molecule can desorb instead, so this doesn't rank gases by how readily they react.", "rates": [{"celsius": 300, "log10_per_second": {"r²SCAN+rVV10": 5.1, "HSE06-D3(BJ)": 5.1, "rev-vdW-DF2": 4.1, "RPBE": null, "ωB97M-V on a cluster": 3.6}, "spread_in_decades": 1.5}, {"celsius": 400, "log10_per_second": {"r²SCAN+rVV10": 6.1, "HSE06-D3(BJ)": 6.1, "rev-vdW-DF2": 5.2, "RPBE": null, "ωB97M-V on a cluster": 4.8}, "spread_in_decades": 1.3}, {"celsius": 500, "log10_per_second": {"r²SCAN+rVV10": 6.9, "HSE06-D3(BJ)": 6.8, "rev-vdW-DF2": 6.1, "RPBE": null, "ωB97M-V on a cluster": 5.7}, "spread_in_decades": 1.2}]}, {"of": "Backwards from the path's end over the saddle.", "rates": [{"celsius": 300, "log10_per_second": {"r²SCAN+rVV10": -6.4, "HSE06-D3(BJ)": -7.0, "rev-vdW-DF2": -4.3, "RPBE": -3.0, "ωB97M-V on a cluster": -8.7}, "spread_in_decades": 4.4}, {"celsius": 400, "log10_per_second": {"r²SCAN+rVV10": -3.6, "HSE06-D3(BJ)": -4.0, "rev-vdW-DF2": -1.8, "RPBE": -0.6, "ωB97M-V on a cluster": -5.5}, "spread_in_decades": 3.7}, {"celsius": 500, "log10_per_second": {"r²SCAN+rVV10": -1.4, "HSE06-D3(BJ)": -1.8, "rev-vdW-DF2": 0.1, "RPBE": 1.1, "ωB97M-V on a cluster": -3.1}, "spread_in_decades": 3.2}]}]}, "states": {"about": "All of these are r²SCAN+rVV10's, unless a key names another method. An atom's number is its place in the cell, and a bonded neighbour is any atom within about 1.3 times the sum of the covalent radii, which at a saddle can be a mere contact. Energies count from the surface before the step, with any arriving gas far away. An imaginary wavenumber is from DFT's curvature along a direction that the optimiser's model gave, so its size is a lower limit. Stiff vibrations are the harmonic ones above 1300 cm⁻¹, of the atoms around the reacting bonds alone. Bader's charges are left out where their basins were doubtful, and on a slab with covalent bonds between like atoms, where their signs can mislead. Löwdin's are on another scale, and are too positive by the electrons that their orbitals miss, as their mean shows. A slab's gap and edges are those of the whole thin slab at its k-points, surface states and underside included, so they aren't the material's own. Those points omit Γ, so they can overstate even the slab's gap, and serve only to compare states. Where a molecule has no bound empty level, its LUMO is a state of its box. The dipole is the whole cell's, and is positive where its positive end is on top.", "in_order": [{"state": "the surface before the step", "is": "a minimum", "stiff_vibrations_per_cm": [2016, 2044], "bonded_neighbours_Å": {"Ge4": "Ge8 2.43, Ge7 2.43, Ge16 2.43", "Ge8": "Ge4 2.43, Ge5 2.50, Ge20 2.57"}, "loewdin_charges_e": {"Ge4": 0.18, "Ge8": -0.08, "mean of all atoms": 0.03}, "gap_eV": {"r²SCAN+rVV10": 0.98, "HSE06-D3(BJ)": 1.33}, "band_edges_from_the_vacuum_eV": {"r²SCAN+rVV10": {"highest_filled": -5.0, "lowest_empty": -4.02}, "HSE06-D3(BJ)": {"highest_filled": -5.14, "lowest_empty": -3.81}}, "dipole_e_Å": -0.06}, {"state": "the arriving gas", "is": "a molecule of Si₃H₈", "lengths_Å": {"Si83–Si84": 2.34}, "stiff_vibrations_per_cm": [2191, 2198, 2209, 2213, 2217, 2218, 2220, 2222], "bonded_neighbours_Å": {"Si83": "H93 1.49, H92 1.49, Si84 2.34, Si88 2.34", "Si84": "H85 1.48, H87 1.49, H86 1.49, Si83 2.34"}, "loewdin_charges_e": {"Si83": 0.24, "Si84": 0.4, "mean of all atoms": 0.05}, "homo_lumo_gap_eV": {"r²SCAN+rVV10": 6.35, "HSE06-D3(BJ)": 6.88}}, {"state": "the path's start", "is": "a minimum", "energy_eV": -0.54, "lengths_Å": {"Si83–Ge4": 3.26, "Si84–Ge8": 3.77, "Si83–Si84": 2.34}, "bonded_neighbours_Å": {"Ge4": "Ge7 2.45, Ge16 2.45, Ge8 2.46", "Ge8": "Ge4 2.46, Ge5 2.50, Ge20 2.53", "Si83": "H92 1.49, H93 1.53, Si84 2.34, Si88 2.34", "Si84": "H86 1.48, H85 1.48, H87 1.49, Si83 2.34"}, "loewdin_charges_e": {"Ge4": 0.19, "Ge8": -0.13, "Si83": 0.27, "Si84": 0.4, "mean of all atoms": 0.03}, "gap_eV": {"r²SCAN+rVV10": 1.27, "HSE06-D3(BJ)": 1.63}, "dipole_e_Å": 0.2}, {"state": "the saddle", "is": "a saddle", "energy_eV": 0.27, "lengths_Å": {"Si83–Ge4": 2.61, "Si84–Ge8": 2.57, "Si83–Si84": 2.58}, "angles_deg": {"Si84–Si83–Ge4": 91, "Si83–Si84–Ge8": 80}, "imaginary_wavenumber_per_cm": 189, "bonded_neighbours_Å": {"Ge4": "H93 1.79, Ge7 2.44, Ge16 2.45, Ge8 2.46, Si83 2.61", "Ge8": "Ge4 2.46, Ge5 2.46, Ge20 2.50, Si84 2.57", "Si83": "H92 1.50, H93 1.67, Si88 2.35, Si84 2.58, Ge4 2.61", "Si84": "H86 1.49, H85 1.50, H87 1.51, Ge8 2.57, Si83 2.58"}, "loewdin_charges_e": {"Ge4": 0.14, "Ge8": -0.05, "Si83": 0.16, "Si84": 0.4, "mean of all atoms": 0.03}, "gap_eV": {"r²SCAN+rVV10": 1.8, "HSE06-D3(BJ)": 2.21}, "dipole_e_Å": -0.12, "other_bonds_since_the_reactants": "Ge4–H93 formed"}, {"state": "the path's end", "is": "a minimum", "energy_eV": -1.99, "lengths_Å": {"Si83–Ge4": 2.4, "Si84–Ge8": 2.39, "Si83–Si84": 4.4}, "bonded_neighbours_Å": {"Ge4": "Si83 2.40, Ge7 2.44, Ge8 2.45, Ge16 2.45", "Ge8": "Si84 2.39, Ge5 2.44, Ge20 2.45, Ge4 2.45", "Si83": "H93 1.48, H92 1.49, Si88 2.35, Ge4 2.40", "Si84": "H85 1.48, H87 1.49, H86 1.49, Ge8 2.39"}, "loewdin_charges_e": {"Ge4": -0.01, "Ge8": -0.03, "Si83": 0.26, "Si84": 0.41, "mean of all atoms": 0.03}, "gap_eV": {"r²SCAN+rVV10": 2.09, "HSE06-D3(BJ)": 2.45}, "dipole_e_Å": 0.01}]}, "structures": {"about": "Positions in Å of the reacting groups and the atoms that hold them, with the vacuum along +z. The slab is periodic in its plane, so two bonded atoms may be printed a cell apart. The minima and saddles are r²SCAN+rVV10's.", "the path's start": "Ge4 2.20 4.56 14.91; Ge5 5.91 4.33 15.20; Ge7 0.02 5.63 15.17; Ge8 4.09 5.97 15.62; Ge16 2.02 2.81 13.20; Ge20 3.97 7.00 13.31; Si83 1.66 3.20 17.83; Si84 2.51 5.08 18.92; H85 3.99 5.06 18.89; H86 1.99 6.35 18.37; H87 2.06 4.95 20.34; Si88 2.38 1.24 18.89; H89 3.85 1.29 19.09; H90 1.72 1.20 20.23; H91 2.00 0.02 18.14; H92 0.18 3.25 17.73; H93 2.15 3.14 16.38", "the saddle": "Ge4 2.00 4.34 15.06; Ge5 5.93 4.28 15.21; Ge7 -0.06 5.64 15.19; Ge8 3.98 5.76 15.42; Ge16 1.99 2.77 13.18; Ge20 4.04 7.05 13.28; Si83 2.30 3.95 17.63; Si84 3.47 6.24 17.89; H85 4.65 7.16 17.99; H86 2.24 7.07 17.79; H87 3.50 5.71 19.31; Si88 3.31 2.17 18.78; H89 4.74 2.03 18.44; H90 3.19 2.57 20.21; H91 2.61 0.87 18.59; H92 0.93 4.07 18.20; H93 1.79 3.07 16.31", "the path's end": "Ge4 2.01 4.25 15.26; Ge5 6.00 4.26 15.18; Ge7 0.01 5.65 15.19; Ge8 4.01 5.67 15.24; Ge16 2.00 2.82 13.26; Ge20 3.99 7.08 13.25; Si83 1.84 3.01 17.31; Si84 3.96 6.86 17.32; H85 4.08 8.32 17.17; H86 2.67 6.55 17.99; H87 5.08 6.38 18.18; Si88 3.36 3.46 19.03; H89 4.73 3.70 18.51; H90 2.95 4.65 19.83; H91 3.40 2.28 19.93; H92 0.46 3.22 17.83; H93 1.98 1.56 17.02"}, "run_times": ["relaxations with the learned potential PET-MAD and D3(BJ) (82 atoms): 18 s on 8 vCPUs (Intel Xeon).", "search for the step's paths with the learned potential PET-MAD and D3(BJ) (93 atoms): 1,760 s on 16 vCPUs (AMD EPYC).", "r²SCAN+rVV10 relaxation in our DFT code, with the learned potential PET-MAD choosing the steps, 7 runs (82 to 93 atoms): 74 to 267 s each on 16 vCPUs (AMD EPYC).", "r²SCAN+rVV10 single point in our DFT code, with a search for lower electronic states, 10 runs (82 to 93 atoms): 133 to 362 s each on 16 vCPUs (AMD EPYC, AMD EPYC 9755, Intel Xeon, Intel Xeon Platinum 8488C).", "r²SCAN+rVV10 relaxation of a molecule in our DFT code, with the learned potential PET-MAD choosing the steps (11 atoms): 22 s on 8 vCPUs (AMD EPYC).", "r²SCAN+rVV10 single point of a molecule in our DFT code, with a search for lower electronic states (11 atoms): 31 s on 8 vCPUs (AMD EPYC).", "r²SCAN+rVV10 search for saddles and their ends in our DFT code, with the learned potential PET-MAD choosing the steps (93 atoms): 2,170 s on 16 vCPUs (AMD EPYC).", "search for the lowest product with the learned potential PET-MAD and D3(BJ) (93 atoms): 306 s on 16 vCPUs (AMD EPYC).", "rev-vdW-DF2 single point in our DFT code, with a search for lower electronic states, 2 runs (82 to 93 atoms): 109 to 162 s each on 16 vCPUs (AMD EPYC, Intel Xeon).", "RPBE single point in our DFT code, with a search for lower electronic states, 2 runs (82 to 93 atoms): 100 to 255 s each on 16 vCPUs (AMD EPYC, Intel Xeon).", "HSE06-D3(BJ) single point in our DFT code, with a search for lower electronic states (93 atoms): 29 s on one H100.", "ωB97M-V single point in our DFT code, with a search for lower electronic states (93 atoms): 2,895 s on 16 vCPUs (AMD EPYC).", "rev-vdW-DF2 single point of a molecule in our DFT code, with a search for lower electronic states (11 atoms): 13 s on 8 vCPUs (AMD EPYC).", "RPBE single point of a molecule in our DFT code, with a search for lower electronic states (11 atoms): 8 s on 8 vCPUs (AMD EPYC).", "HSE06-D3(BJ) single point of a molecule in our DFT code, with a search for lower electronic states (11 atoms): 28 s on 8 vCPUs (AMD EPYC).", "HSE06-D3(BJ) single point in our DFT code, with a search for lower electronic states (82 atoms): 1,764 s on 16 vCPUs (AMD EPYC 9755).", "rev-vdW-DF2 single points on 3 structures in our DFT code, with a search for lower electronic states (93 atoms): 989 s on 16 vCPUs (Intel Xeon).", "RPBE single points on 3 structures in our DFT code, with a search for lower electronic states (93 atoms): 233 s on 16 vCPUs (AMD EPYC).", "HSE06-D3(BJ) single points on 3 structures in our DFT code, with a search for lower electronic states (93 atoms): 70 s on one H100.", "r²SCAN+rVV10 force constants by finite differences in our DFT code, 4 runs (82 to 93 atoms): 824 to 2,267 s each on 16 vCPUs (AMD EPYC).", "r²SCAN+rVV10 force constants by finite differences in our DFT code (11 atoms): 328 s on 8 vCPUs (AMD EPYC).", "single points of a molecule or a capped cluster in HSE06-D3(BJ), ωB97M-V, r²SCAN+rVV10, in a triple-zeta basis, in our DFT code, 5 runs (11 to 29 atoms): 5 to 244 s each on 8 vCPUs (AMD EPYC, Intel Xeon)."]}